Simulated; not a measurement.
{"formula": "KCuFe2Cl8", "space_group": "P-3", "property": "band gap", "method": {"name": "HSE06, without phonons or spin–orbit coupling", "program": "dft", "known_error": "In our tests on 44 magnetic insulators of 3d metals, HSE06 missed the measured gap, mostly an edge of absorption, by 0.7 eV on average, and was usually too wide."}, "notes": ["Whether the gap is direct is judged in the zone of the magnetic cell, which is twice as large as the crystal's primitive cell and folds its bands.", "The remaining notes are on the crystal's structure and ground state.", "r²SCAN binds monovalent Cu in halides too weakly against divalent Cu and the metal, by 0.3 to 0.5 eV for each Cu atom in our tests against measurement. So it makes the real CuCl, CuBr and CuI unstable, and halides with less Cu too stable.", "r²SCAN+U+rVV10 can choose the wrong magnetic order, or give one to a crystal that really has none."], "structure": {"cell": {"a": 6.207, "c": 8.713}, "sites": [["K", "1a", 0, 0, 0], ["Cu", "1b", 0, 0, 0.5], ["Fe", "2d", "1/3", "2/3", 0.2591], ["Cl", "2d", "1/3", "2/3", 0.0058], ["Cl", "6g", -0.0027, 0.317, 0.3319]], "relaxed_in": "r²SCAN+U+rVV10 (U = 2.5 eV on Fe)", "starting_structure": "a calculated one from the Alexandria database"}, "values": {"band_gap_eV": 1.92, "gap_type": "direct", "least_direct_gap_eV": 1.92, "sizes_of_the_largest_moments_within_atomic_spheres_μB": {"Fe": 3.9, "Cl": 0.15}}, "ground_state": {"method": "r²SCAN+U+rVV10", "program": "dft", "energy_above_hull_meV_per_atom": 57, "band_gap_eV": 1.0, "magnetic_order": "antiferromagnetic"}, "run_times": {"this_property": ["HSE06 single point with band energies (24 atoms, 12 k-points, bands at 4 k-points, spin-polarised): 67 s on 32 vCPUs (Intel Xeon)."]}}